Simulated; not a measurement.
{"formula": "Tl3Y3HfTe8", "space_group": "R-3m", "property": "orbital make-up of the electronic states", "method": {"name": "r²SCAN+rVV10, with Löwdin's projections of the states", "program": "our DFT code", "known_error": "In our tests on 61 crystals, our DFT code and VASP agreed within 0.05 eV on a centre and 1 point on a share nine times in ten, but another choice of orbitals often changes a share by 10 to 60% of itself, and typically moves a centre by 0.1 eV, or by 0.3 for an early metal's d and 0.7 for a metal's p."}, "notes": ["Our DFT code projects the states on free atoms' orbitals, made orthogonal by Löwdin's method, and our own script averages over energy, so counts and shares are approximate.", "A shell's centre is the mean energy of the middle 80% of its filled states, over all its element's atoms, and its marks are the means around their 10% and 90% points. Its count includes its share of the bonds, so a formally empty shell has one too.", "Energies are from the valence-band top, and states are counted down to −17 eV. A shell may have gaps between its marks, so its centre is a mean and needn't be a level. Weight in a distant band can pull a mark far out, and the centre too.", "The shares of the highest filled and the lowest empty state are means over any states that are degenerate with them. Those within 0.3 eV can differ, since a flatter band nearby can outweigh that state.", "The rest of the states lies in shells that aren't named, such as most elements' outer s, or in no orbital, as between the atoms. Most metals' empty p shells aren't projected on, so their neighbours' counts and shares take in part of that weight.", "The d shell of Y is wide enough to take in part of the neighbours' states, so its weight in the filled states can be too high.", "These states are calculated without spin–orbit coupling, which would split Hf 5d, Te 5p and Tl 6p, and could mix or swap the make-up of the band edges.", "The remaining notes are on the crystal's structure and ground state.", "The ground state's two gaps alone don't show whether spin–orbit coupling has inverted the bands.", "With spin–orbit coupling a gap in r²SCAN+rVV10 is usually too narrow, unless the bands are inverted, so it needn't be nearer the real one than the gap without."], "caution": "The crystal's structure or ground state is in some doubt; see the notes after the results.", "structure": {"cell": {"a": 8.647, "c": 24.462}, "sites": [["Tl", "9d", 0.5, 0, 0.5], ["Y", "9e", 0.5, 0, 0], ["Hf", "3a", 0, 0, 0], ["Te", "6c", 0, 0, 0.261], ["Te", "18h", 0.1591, 0.8409, 0.0698]], "relaxed_in": "r²SCAN+rVV10", "starting_structure": "a calculated one from the Alexandria database"}, "values": {"filled_shells": {"Tl 6s": {"electrons_per_atom": 1.9, "centre_eV": -5.31, "lower_mark_eV": -6.6, "upper_mark_eV": -1.7}, "Tl 6p": {"electrons_per_atom": 1.0, "centre_eV": null, "lower_mark_eV": null, "upper_mark_eV": -2.0}, "Y 4d": {"electrons_per_atom": 1.9, "centre_eV": null, "lower_mark_eV": null, "upper_mark_eV": -1.6}, "Hf 5d": {"electrons_per_atom": 2.6, "centre_eV": null, "lower_mark_eV": null, "upper_mark_eV": -2.0}, "Te 5s": {"electrons_per_atom": 1.7, "centre_eV": -11.17, "lower_mark_eV": -11.9, "upper_mark_eV": -9.7}, "Te 5p": {"electrons_per_atom": 4.5, "centre_eV": -2.66, "lower_mark_eV": -4.4, "upper_mark_eV": -1.4}}, "shares_within_0.3_eV_of_the_valence_band_top_percent": {"Te 5p": 72, "Tl 6s": 21, "Y 4d": 2, "Tl 6p": 2, "Hf 5d": 1, "Te 5s": 1, "the rest": 1}, "shares_within_0.3_eV_of_the_conduction_band_bottom_percent": {"Y 4d": 41, "Hf 5d": 40, "Te 5p": 8, "Tl 6p": 5, "Te 5s": 1, "the rest": 7}, "shares_of_the_highest_filled_state_percent": {"Te 5p": 75, "Tl 6s": 23, "the rest": 2}, "shares_of_the_lowest_empty_state_percent": {"Y 4d": 42, "Hf 5d": 41, "Tl 6p": 7, "Te 5p": 2, "the rest": 8}}, "ground_state": {"method": "r²SCAN+rVV10", "program": "our DFT code", "energy_above_hull_meV_per_atom": 26, "magnetic_order": "none"}, "notes_on_the_results": {"notes": ["Part of Tl 6p lies far down, among the s bands, which pull its lower mark down to −11.3 eV, and can pull its centre too, which comes out at −4.77 eV, so neither is given as a value.", "Part of Y 4d lies far down, among the s bands, which pull its lower mark down to −9.6 eV, and can pull its centre too, which comes out at −3.20 eV, so neither is given as a value.", "Part of Hf 5d lies far down, among the s bands, which pull its lower mark down to −8.5 eV, and can pull its centre too, which comes out at −3.20 eV, so neither is given as a value.", "The remaining notes are on the crystal's structure and ground state.", "In r²SCAN+rVV10, a gap as narrow as this crystal's is often half the real one, or less."]}, "run_times": {"this_property": ["Our DFT code, r²SCAN+rVV10 single point with density of states (15 atoms, 4×4×4 k-mesh, 8×8×8 k-mesh for the density of states): 82 s on 16 vCPUs (Intel Xeon)."]}}